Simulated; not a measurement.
{"formula": "Y2Ir3Si5", "space_group": "Ibam", "property": "pair of antisites", "of": {"defect": "Ir and Si on each other's sites", "charge": 0}, "method": {"name": "r²SCAN supercell, relaxed in a fixed cell", "program": "dft", "known_error": "It wasn't checked against measurement; in our tests larger cells changed it by up to 0.52 eV, and may change it by more where the two atoms aren't neighbours or leave their sites."}, "notes": ["Two nearby atoms of unlike elements, from among Ir, Si and Y, were exchanged in a supercell of 60 atoms that repeats every 9.9 Å, and all atoms were relaxed in the fixed cell.", "An element's sites are numbered in the order in which the structure lists them.", "The values leave out spin–orbit coupling."], "values": {"energy_to_exchange_two_nearby_atoms_eV": 1.66}, "structure": {"cell": {"a": 9.944, "b": 11.412, "c": 5.817}, "sites": [["Y", "8j", 0.2293, 0.3694, 0], ["Ir", "4a", 0, 0, 0.25], ["Ir", "8j", 0.1146, 0.6394, 0], ["Si", "4b", 0.5, 0, 0.25], ["Si", "8g", 0, 0.2268, 0.25], ["Si", "8j", 0.1547, 0.106, 0]], "relaxed_in": "r²SCAN", "starting_structure": "a calculated one from the Materials Project"}, "ground_state": {"method": "r²SCAN", "program": "dft", "energy_above_hull_meV_per_atom": 0, "magnetic_order": "none"}, "notes_on_the_results": {"notes": ["The cheapest pair that stays exchanged is Ir2–Si2 (2.40 Å), whose exchange takes 1.66 eV.", "The mean distance to the atoms that were nearest to each site goes from 2.40 to 2.45 Å with Si on Ir2's site (4 Si and 1 Ir, which end at 2.29 to 2.57 Å) and from 2.49 to 2.56 Å with Ir on Si2's site (2 Ir and 3 Si, which end at 2.34 to 2.82 Å). The only distance that shortens by 0.4 Å or more, to under 3.6 Å, is Ir–Si, from 2.91 to 2.51 Å.", "A learned potential (PET-OMat) gave DFT its first guesses, and found no other low minimum by pushing the atoms around this pair, leaving aside any in which it goes back. Also relaxed: Ir2–Si3 (2.33 Å), 0.85 eV higher. That comparison is only on the relaxation's coarser k-points. Si3–Y (3.14 Å) and Ir2–Y (3.13 Å) don't count, since on relaxing one of the two atoms goes back to its own site. Further pairs were relaxed only with that potential, which puts Ir1–Si2 (2.59 Å), Ir1–Si3 (2.44 Å), Ir2–Si1 (2.44 Å) and 11 more higher, though it can misrank them."]}, "run_times": {"this_property": ["The learned potential PET-OMat, relaxations of a supercell with an antisite pair (60 atoms, 18 defect positions): 60 s on 16 vCPUs (AMD EPYC).", "r²SCAN relaxation in a fixed cell, 5 runs (60 atoms, 16 k-points): from 35 s (5 steps) to 2.2 min (16 steps) on 16 vCPUs (AMD EPYC), summing to 6.4 min.", "r²SCAN single point, 10 runs: from 56 s (60 atoms, 16 k-points, spin-polarised) to 2.6 min (60 atoms, 144 k-points) on 16 vCPUs (AMD EPYC), summing to 12 min.", "r²SCAN single point (20 atoms, 48 k-points): 13 s on 4 vCPUs (AMD EPYC).", "Together these used 5.2 vCPU-hours.", "Its runs, timed or not, include those on the perfect crystal."]}}